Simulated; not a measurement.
{"material": "amorphous SiO₂/largely crystalline HfO₂ with an oxide layer of 75% Ti and 25% W", "family": "dipole layers between amorphous silica and largely crystalline hafnia", "design": {"dopant": "W", "codopant": "Ti", "share": 75}, "added_cations_1e14_per_cm2": {"Ti": 5.44, "W": 1.81}, "method": "Learned potentials made this structure. NEP89 quenched the two films, and PET-MAD relaxed them, and then, with every mass set to 25 u, melted the middle of the stack at 5000 K, held it at 3200 K for 4.5 ps, cooled it to 1400 K in 9 ps and then to 100 K, and relaxed it. r²SCAN at 500 eV (PAW, Γ point, dipole correction) then relaxed it for up to 12 steps, towards 0.12 eV/Å. Atoms tagged 0 stayed where the potentials put them, and those tagged 2 moved as one body. The undoped stacks' and crystalline oxides' values were calculated beforehand in the DFT code, with the same PAW files. A threshold shift is the vacuum step of a blank, which is the same stack with a layer of HfO₂, less this stack's.", "check_against_measurements": "This method missed its check: for six elements, differences between mean shifts were 0.32 V off, where 0.25 was allowed and predicting no change gives 0.44. That supports a large change's direction, and not its size. The other quantities are unchecked. Measured with Ti alone, in other stacks: about +0.25 V for 1 nm of its oxide (Maeng et al., Applied Physics Letters 96, 082905, 2010). No measured shift was compared for W.", "limits": "There is no silicon channel, gate metal or fixed charge, and the layer was put at the interface by hand. The potentials have no explicit long-range electrostatics. PET-MAD's energies favour large dipoles more than r²SCAN's do, so it probably exaggerates differences between layers. The slab's free faces can set its gap. The melt's height is fixed by an assumed volume for each oxide, which the added thickness mostly repeats.", "note": "This is one small glass. Its step scatters from glass to glass by 0.6 to 1.2 V, depending on the layer, so only the mean of many is a prediction. A state's shares are as the DFT code divides it among the atoms, and another division would give other shares.", "zero_of_the_shifts": "The blank only adds HfO₂ to HfO₂, which should shift nothing, yet its vacuum step lies 0.26 ± 0.05 V from that of the stack with no layer, for an unknown cause. So the zero of these shifts is unsure by about that much, and those from the blank were mostly more negative than the measured ones. This layer's mean shift is negative from the blank and positive from the stack with no layer, so the calculation doesn't show which way it moves a threshold.", "threshold_shift_of_all_cells_V": {"mean": -0.244, "standard_error": 0.078, "cells": 125, "mean_from_the_stack_with_no_layer": 0.011}, "r2SCAN": {"vacuum_step_hafnia_less_silica_eV": -0.967, "slab_gap_eV": 3.443, "highest_filled_state_shares": {"Si": 0.0, "O": 0.95, "Hf": 0.04, "Ti": 0.0, "W": 0.0}, "lowest_empty_state_shares": {"Si": 0.0, "O": 0.2, "Hf": 0.03, "Ti": 0.73, "W": 0.03}, "threshold_shift_V": -0.866, "largest_force_left_eV_per_angstrom": 0.085, "dopants": {"Ti": {"effective_coordination_number": 4.42, "oxygen_bond_angstrom": 1.878, "share_of_its_oxygens_on_Si": 0.32, "share_of_its_oxygens_on_Hf": 0.64}, "W": {"effective_coordination_number": 4.41, "oxygen_bond_angstrom": 1.836, "share_of_its_oxygens_on_Si": 0.1, "share_of_its_oxygens_on_Hf": 0.7}}, "Si_O_Si_bridges": 42, "oxygens_on_one_Si": 12, "O_O_bonds": 0}, "structure_from_the_learned_potentials": {"cell_angstrom": [10.5, 10.5, 29.0], "elements": "Si O O O O Si O Si O O O O O O O O Si O O O O Si Si O Si Si Si Si O O O O O O O O O Si O O O Si Si O O O Si O Si Si Si Si O O Si O O O O O O O Si Si O O Si Si O Si O O Hf O O O Hf O O Hf O Hf Hf Hf O O O Hf Hf Hf O O O O O O O O O O O Hf O Hf Hf O O O Hf Hf O Hf O Hf O O O O O Hf Hf O O O O O Hf O O O O Hf Hf O Hf O O O O O O O Hf Hf O Ti O O O O O Ti O W O O O Ti O W Ti O O O O O O Ti Ti O", "tags": "11111001100110100000000001110111011111111100100110011011011010110000000121211111112121121212121212212222112111111121222221222111221221112222122211111111111111111111111111", "positions_angstrom": [[1.576, 9.304, 11.155], [5.611, 7.191, 12.002], [6.025, 4.67, 11.823], [2.523, 8.009, 10.897], [4.153, 0.272, 10.167], [8.188, 0.898, 6.677], [1.486, 5.811, 5.028], [4.828, 0.682, 11.594], [1.594, 5.743, 11.953], [5.612, 6.841, 7.024], [10.018, 4.666, 8.287], [9.803, 5.397, 13.111], [2.241, 4.055, 15.185], [2.063, 1.444, 7.648], [8.615, 8.973, 10.33], [3.98, 1.221, 5.699], [5.26, 0.381, 6.27], [0.76, 6.857, 7.343], [5.217, 0.581, 7.87], [10.128, 4.132, 5.781], [8.543, 2.496, 7.004], [6.962, 6.324, 7.823], [1.515, 7.2, 5.937], [6.756, 0.891, 5.865], [4.861, 9.972, 8.979], [2.509, 6.381, 10.76], [10.312, 2.427, 10.742], [7.764, 1.478, 12.293], [9.312, 0.175, 5.703], [3.756, 1.798, 12.147], [9.778, 6.58, 10.796], [3.986, 5.803, 10.57], [3.102, 7.544, 6.151], [0.176, 8.816, 11.772], [7.285, 3.167, 16.59], [2.124, 10.253, 12.373], [6.236, 9.388, 9.583], [1.134, 4.732, 16.152], [1.459, 10.224, 9.828], [0.05, 1.81, 9.246], [6.39, 5.899, 9.408], [8.776, 6.415, 13.853], [1.259, 4.335, 5.741], [4.125, 8.691, 8.286], [1.679, 5.841, 9.498], [7.865, 5.227, 6.958], [2.407, 1.551, 6.018], [8.512, 7.647, 12.8], [0.017, 5.401, 11.666], [0.943, 5.465, 8.164], [9.067, 4.085, 7.036], [7.712, 9.144, 8.994], [4.82, 6.81, 15.473], [0.387, 9.993, 7.567], [9.327, 8.017, 11.416], [1.072, 2.043, 11.682], [1.448, 0.438, 5.322], [8.888, 1.839, 11.196], [6.348, 1.234, 11.521], [7.754, 7.709, 8.256], [10.269, 4.028, 10.869], [8.077, 10.421, 8.022], [5.58, 5.971, 10.896], [2.23, 1.378, 12.549], [0.643, 8.482, 5.384], [5.111, 9.277, 5.946], [0.287, 9.986, 5.944], [4.492, 8.036, 6.829], [2.027, 2.975, 5.284], [0.948, 0.635, 8.568], [1.867, 4.512, 7.244], [2.046, 1.52, 14.15], [8.562, 9.619, 22.434], [3.374, 2.546, 17.046], [4.681, 9.612, 23.92], [6.548, 0.706, 18.128], [10.425, 0.918, 19.865], [6.011, 6.509, 19.602], [8.95, 9.552, 16.552], [2.429, 6.039, 18.507], [8.838, 9.483, 20.278], [7.899, 9.528, 18.493], [0.727, 0.858, 23.531], [0.044, 8.122, 16.464], [7.447, 0.87, 22.15], [1.406, 4.271, 17.725], [6.165, 9.351, 19.87], [5.978, 0.865, 23.544], [8.338, 4.75, 16.342], [3.319, 6.103, 22.44], [3.626, 9.56, 20.287], [1.872, 9.605, 23.958], [8.936, 6.136, 20.388], [4.681, 6.107, 23.921], [3.12, 4.234, 19.448], [1.874, 6.102, 23.958], [3.888, 0.473, 15.318], [7.126, 6.119, 23.972], [1.876, 2.604, 23.957], [3.919, 7.788, 18.232], [4.731, 4.363, 21.956], [0.729, 7.856, 23.535], [4.727, 0.86, 21.959], [0.728, 4.355, 23.534], [2.388, 9.603, 18.552], [3.58, 6.398, 20.335], [4.684, 2.615, 23.913], [0.904, 5.94, 19.858], [7.691, 2.47, 18.439], [10.286, 7.756, 19.892], [9.244, 7.884, 18.169], [5.024, 0.654, 19.66], [9.016, 0.845, 18.449], [10.024, 4.436, 19.876], [9.974, 0.87, 21.947], [3.477, 1.94, 20.048], [9.978, 7.864, 21.951], [4.731, 7.855, 21.962], [9.931, 9.619, 23.905], [5.978, 4.365, 23.546], [8.564, 6.119, 22.439], [8.882, 4.245, 18.238], [7.449, 7.867, 22.154], [7.127, 2.616, 23.966], [7.124, 9.616, 23.963], [3.147, 8.564, 14.132], [5.005, 4.705, 19.79], [5.996, 2.945, 19.469], [2.2, 0.855, 22.143], [9.933, 6.113, 23.913], [8.762, 2.652, 20.309], [8.562, 2.62, 22.435], [3.317, 9.606, 22.441], [6.244, 8.62, 17.304], [5.57, 10.331, 16.279], [4.464, 5.391, 17.799], [9.976, 4.367, 21.95], [2.205, 7.854, 22.15], [7.449, 4.372, 22.155], [2.201, 4.355, 22.144], [0.879, 9.611, 20.052], [9.935, 2.615, 23.907], [5.98, 7.862, 23.548], [3.317, 2.607, 22.436], [1.276, 7.862, 18.364], [3.379, 2.62, 15.272], [1.474, 0.922, 18.409], [5.858, 9.018, 14.721], [7.48, 2.734, 13.285], [9.774, 1.615, 15.372], [1.343, 6.348, 16.403], [4.932, 7.912, 20.016], [4.904, 3.398, 14.454], [9.008, 0.16, 14.984], [4.16, 0.032, 17.964], [7.504, 5.406, 14.305], [4.852, 9.847, 12.454], [6.312, 4.068, 13.508], [8.406, 0.257, 13.163], [5.396, 6.877, 17.09], [4.908, 8.347, 13.421], [0.094, 9.537, 14.721], [1.831, 9.371, 16.48], [7.258, 0.591, 15.528], [0.812, 2.788, 19.895], [10.15, 4.355, 15.72], [9.294, 6.92, 15.301], [2.381, 2.637, 18.697], [2.314, 9.977, 14.802], [6.999, 6.099, 17.044]]}, "structure_after_r2SCAN": {"cell_angstrom": [10.5, 10.5, 29.0], "elements": "Si O O O O Si O Si O O O O O O O O Si O O O O Si Si O Si Si Si Si O O O O O O O O O Si O O O Si Si O O O Si O Si Si Si Si O O Si O O O O O O O Si Si O O Si Si O Si O O Hf O O O Hf O O Hf O Hf Hf Hf O O O Hf Hf Hf O O O O O O O O O O O Hf O Hf Hf O O O Hf Hf O Hf O Hf O O O O O Hf Hf O O O O O Hf O O O O Hf Hf O Hf O O O O O O O Hf Hf O Ti O O O O O Ti O W O O O Ti O W Ti O O O O O O Ti Ti O", "tags": "11111001100110100000000001110111011111111100100110011011011010110000000121211111112121121212121212212222112111111121222221222111221221112222122211111111111111111111111111", "positions_angstrom": [[1.671, 9.28, 11.085], [5.797, 7.131, 11.891], [6.122, 4.584, 11.726], [2.634, 8.01, 10.793], [4.188, 0.309, 10.159], [8.188, 0.898, 6.677], [1.486, 5.811, 5.028], [4.918, 0.68, 11.57], [1.677, 5.801, 11.915], [5.612, 6.841, 7.024], [10.018, 4.666, 8.287], [9.869, 5.338, 12.978], [2.526, 3.934, 14.958], [2.063, 1.444, 7.648], [8.657, 8.978, 10.295], [3.98, 1.221, 5.699], [5.26, 0.381, 6.27], [0.76, 6.857, 7.343], [5.217, 0.581, 7.87], [10.128, 4.132, 5.781], [8.543, 2.496, 7.004], [6.962, 6.324, 7.823], [1.515, 7.2, 5.937], [6.756, 0.891, 5.865], [4.861, 9.972, 8.979], [2.6, 6.382, 10.706], [10.398, 2.433, 10.716], [7.88, 1.464, 12.229], [9.312, 0.175, 5.703], [3.837, 1.774, 12.165], [9.858, 6.578, 10.698], [4.064, 5.772, 10.549], [3.102, 7.544, 6.151], [0.269, 8.793, 11.677], [7.556, 3.016, 16.414], [2.253, 10.196, 12.31], [6.242, 9.386, 9.577], [1.427, 4.612, 15.93], [1.525, 10.231, 9.791], [0.083, 1.821, 9.221], [6.434, 5.832, 9.352], [8.898, 6.375, 13.75], [1.259, 4.335, 5.741], [4.125, 8.691, 8.286], [1.754, 5.834, 9.458], [7.865, 5.227, 6.958], [2.407, 1.551, 6.018], [8.625, 7.633, 12.737], [0.125, 5.414, 11.571], [0.943, 5.465, 8.164], [9.067, 4.085, 7.036], [7.717, 9.144, 8.987], [5.184, 6.681, 15.282], [0.387, 9.993, 7.567], [9.408, 8.011, 11.34], [1.119, 1.968, 11.679], [1.448, 0.438, 5.322], [8.937, 1.916, 11.105], [6.43, 1.258, 11.506], [7.754, 7.709, 8.256], [10.471, 4.029, 10.783], [8.077, 10.421, 8.022], [5.668, 5.894, 10.838], [2.305, 1.322, 12.522], [0.643, 8.482, 5.384], [5.111, 9.277, 5.946], [0.287, 9.986, 5.944], [4.492, 8.036, 6.829], [2.027, 2.975, 5.284], [0.948, 0.635, 8.568], [1.867, 4.512, 7.244], [2.165, 1.391, 14.127], [8.934, 9.465, 22.212], [3.693, 2.43, 16.86], [5.054, 9.458, 23.698], [6.867, 0.561, 17.949], [10.752, 0.78, 19.641], [6.343, 6.361, 19.354], [9.24, 9.417, 16.342], [2.769, 5.894, 18.295], [9.183, 9.343, 20.056], [8.234, 9.388, 18.278], [1.1, 0.704, 23.308], [0.333, 7.993, 16.262], [7.819, 0.716, 21.928], [1.732, 4.152, 17.5], [6.503, 9.2, 19.657], [6.351, 0.711, 23.322], [8.632, 4.574, 16.154], [3.692, 5.949, 22.217], [3.97, 9.408, 20.072], [2.245, 9.451, 23.736], [9.288, 5.989, 20.158], [5.054, 5.953, 23.699], [3.451, 4.088, 19.244], [2.246, 5.949, 23.736], [4.159, 0.373, 15.103], [7.499, 5.965, 23.75], [2.249, 2.45, 23.735], [4.27, 7.646, 18.012], [5.104, 4.209, 21.734], [1.102, 7.702, 23.313], [5.1, 0.706, 21.736], [1.101, 4.202, 23.312], [2.709, 9.466, 18.359], [3.937, 6.243, 20.112], [5.057, 2.461, 23.691], [1.25, 5.785, 19.64], [8.014, 2.312, 18.24], [10.641, 7.608, 19.677], [9.591, 7.757, 17.962], [5.36, 0.514, 19.467], [9.347, 0.697, 18.22], [10.364, 4.297, 19.655], [10.347, 0.716, 21.725], [3.82, 1.795, 19.833], [10.351, 7.71, 21.729], [5.104, 7.701, 21.74], [10.304, 9.465, 23.683], [6.351, 4.211, 23.324], [8.937, 5.965, 22.217], [9.215, 4.081, 18.02], [7.822, 7.713, 21.932], [7.5, 2.462, 23.744], [7.497, 9.463, 23.741], [3.363, 8.419, 13.989], [5.332, 4.548, 19.56], [6.338, 2.792, 19.289], [2.573, 0.701, 21.92], [10.305, 5.96, 23.69], [9.122, 2.493, 20.087], [8.935, 2.466, 22.213], [3.69, 9.452, 22.219], [6.573, 8.488, 17.072], [5.847, 10.216, 16.105], [4.791, 5.236, 17.58], [10.349, 4.213, 21.728], [2.578, 7.7, 21.927], [7.822, 4.218, 21.933], [2.574, 4.201, 21.922], [1.218, 9.474, 19.842], [10.307, 2.461, 23.685], [6.353, 7.709, 23.326], [3.69, 2.453, 22.214], [1.636, 7.707, 18.166], [3.637, 2.484, 15.107], [1.803, 0.79, 18.204], [6.117, 8.933, 14.545], [7.68, 2.7, 13.259], [10.03, 1.495, 15.16], [1.623, 6.23, 16.163], [5.283, 7.767, 19.806], [5.154, 3.305, 14.36], [9.266, 0.038, 14.785], [4.476, -0.1, 17.762], [7.645, 5.371, 14.199], [4.989, 9.809, 12.362], [6.492, 4.029, 13.414], [8.58, 0.199, 12.985], [5.746, 6.736, 16.906], [5.109, 8.28, 13.29], [0.351, 9.417, 14.514], [2.092, 9.276, 16.305], [7.539, 0.466, 15.377], [1.155, 2.651, 19.688], [10.446, 4.219, 15.505], [9.523, 6.816, 15.166], [2.696, 2.507, 18.509], [2.561, 9.874, 14.641], [7.344, 5.95, 16.892]]}, "run_times": ["melt and quench of 2 cells with the learned potential PET-MAD, 64 runs (170 atoms): 3,708 to 6,446 s each on 4 vCPUs (AMD EPYC).", "r²SCAN relaxation, 128 runs (170 atoms): 111 to 1,023 s each on 16 vCPUs (AMD EPYC, Intel Xeon).", "HSE06 single point, 4 runs (170 atoms): 633 to 946 s each on 16 vCPUs (AMD EPYC, Intel Xeon)."]}